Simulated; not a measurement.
{"formula": "FeNi4Ir", "space_group": "Cmmm", "property": "Bader charges", "method": {"name": "r²SCAN, with Bader's analysis of the density", "program": "our DFT code", "known_error": "In our tests on over 100 crystals, our DFT code's and VASP's mean charges of an element differed by 0.01 e in the median, and by about 0.3 e at most, in perchlorates, where our DFT code's match a calculation with all the electrons."}, "notes": ["A Bader charge is not an oxidation state: in a salt it's usually smaller, and in an alloy it also counts how the atoms share the space.", "Our own script averages the atoms' charges, and gives any maximum of the density on a bond between two like atoms of a non-metal or metalloid to those atoms.", "Electrons between the atoms, as in an electride, count as an atom's unless the density has a maximum there.", "The values leave out spin–orbit coupling.", "The remaining notes are on the crystal's structure and ground state.", "r²SCAN puts the magnetic metals Cr, Fe and Co too low in energy beside many of their compounds, so one that has been made can seem unstable, most of all where that element is among its competing phases.", "r²SCAN can give a metal moments that are too large, or that the real one lacks, and can choose the wrong order."], "structure": {"cell": {"a": 3.593, "b": 10.696, "c": 3.593}, "sites": [["Fe", "2a", 0, 0, 0], ["Ni", "4i", 0, 0.3299, 0], ["Ni", "4j", 0, 0.1707, 0.5], ["Ir", "2c", 0.5, 0, 0.5]], "relaxed_in": "r²SCAN", "starting_structure": "a calculated one from the Alexandria database"}, "values": {"mean_charges_e": {"Fe": 0.7, "Ni": 0.01, "Ir": -0.75}, "mean_basin_volumes_Å3": {"Fe": 9.5, "Ni": 10.7, "Ir": 16.6}}, "ground_state": {"method": "r²SCAN", "program": "our DFT code", "energy_above_hull_meV_per_atom": 27, "magnetic_order": "ferromagnetic"}, "run_times": {"this_property": ["Our DFT code, r²SCAN single point with Bader charges (6 atoms, 1,344 k-points, spin-polarised): 1.7 min on 4 vCPUs (AMD EPYC)."]}}